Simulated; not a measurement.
{"formula": "C6H12CaO12Zn", "space_group": "C2/c", "property": "Bader charges", "method": {"name": "r²SCAN+rVV10, with Bader's analysis of the density", "program": "our DFT code", "known_error": "In our tests on over 100 crystals, our DFT code's and VASP's mean charges of an element differed by 0.01 e in the median, and by about 0.3 e at most, in perchlorates, where our DFT code's match a calculation with all the electrons."}, "notes": ["Sites are numbered by element in the order of the structure's list, and are given only where an element's atoms differ by 0.05 e or more.", "A Bader charge is not an oxidation state: in a salt it's usually smaller, and in an alloy it also counts how the atoms share the space.", "Our own script averages the atoms' charges, and gives any maximum of the density on a bond between two like atoms of a non-metal or metalloid to those atoms.", "The remaining notes are on the crystal's structure and ground state.", "The gap in r²SCAN+rVV10 is typically 20 to 30% too narrow, by our tests."], "structure": {"cell": {"a": 13.425, "b": 7.555, "c": 12.978, "beta": 120.24}, "sites": [["Ca", "4e", 0, 0.1248, 0.25], ["Zn", "4c", 0.25, 0.25, 0], ["H", "8f", 0.039, 0.192, 0.9738], ["H", "8f", 0.1008, 0.3065, 0.0901], ["H", "8f", 0.1133, 0.3802, 0.6247], ["H", "8f", 0.1485, 0.3299, 0.4512], ["H", "8f", 0.1676, 0.1418, 0.5092], ["H", "8f", 0.2533, 0.3363, 0.7441], ["C", "8f", 0.1267, 0.169, 0.7396], ["C", "8f", 0.1575, 0.4973, 0.2912], ["C", "8f", 0.1626, 0.3495, 0.7194], ["O", "8f", 0.0715, 0.0696, 0.6512], ["O", "8f", 0.109, 0.2215, 0.4522], ["O", "8f", 0.1028, 0.2749, 0.0182], ["O", "8f", 0.1129, 0.3561, 0.2358], ["O", "8f", 0.1525, 0.1168, 0.8436], ["O", "8f", 0.2009, 0.4877, 0.9032]], "relaxed_in": "r²SCAN+rVV10", "starting_structure": "a measured one from the Crystallography Open Database"}, "values": {"mean_charges_e": {"Ca": 1.66, "Zn": 1.46, "H": 0.45, "C": 1.12, "O": -1.27}, "charges_of_unlike_sites_e": {"H1": 0.64, "H2": 0.63, "H3": 0.1, "H4": 0.63, "H5": 0.62, "H6": 0.12, "C1": 1.7, "C2": 1.71, "C3": -0.06}, "mean_basin_volumes_Å3": {"Ca": 11.5, "Zn": 8.7, "H": 3.0, "C": 6.3, "O": 15.9}}, "ground_state": {"method": "r²SCAN+rVV10", "program": "our DFT code", "energy_above_hull_meV_per_atom": 69, "magnetic_order": "none"}, "notes_on_the_results": {"notes": ["The remaining notes are on the crystal's structure and ground state.", "Its volume ends 6% smaller than in the measured structure from which it began. The calculation leaves out thermal and zero-point expansion."]}, "run_times": {"this_property": ["Our DFT code, r²SCAN+rVV10 single point with Bader charges (64 atoms, 75 k-points): 19 s on 16 vCPUs (AMD EPYC)."]}}